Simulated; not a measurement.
{"formula": "Au5Sb", "space_group": "C2/m", "property": "Mössbauer parameters", "of": {"nucleus": "121Sb"}, "method": {"name": "r²SCAN", "program": "dft", "known_error": "In our tests its isomer shifts missed 16 measured ones by 0.5 mm/s on average, and its quadrupole couplings missed 83 measured ones of various elements, three of them Sb's, by 10% in the median."}, "notes": ["The parameters are for atoms at rest. Velocities are for the γ ray of 37.13 keV. The coupling is eQVzz, for the ground level's tabulated quadrupole moment Q of −543 mb (Stone, IAEA, INDC(NDS)-0833, 2021).", "The isomer shift is against InSb, from the density at the nucleus by a straight line that is fitted to the measured shifts of 16 sites. In our tests that line put InSb itself at +0.47 mm/s, and not at zero. How well it ranks similar crystals hasn't been tested.", "Spin–orbit coupling is left out, which can move the gradients at and beside Au and Sb. In our tests it moved some heavy elements' by next to nothing, and Bi's in Bi₂Se₃ by over half."], "caution": "Some of these results are doubtful; see the notes after them.", "values": {"sites": {"Sb": {"isomer_shift_mm_per_s": -3.7, "quadrupole_coupling_mm_per_s": -1.35, "Vzz_1e21_V_per_m2": 3.09, "asymmetry": 0.2, "Vzz_axis": "at 46° to its shortest bond (to Au)"}}}, "structure": {"cell": {"a": 5.115, "b": 8.868, "c": 5.137, "beta": 105.07}, "sites": [["Au", "2a", 0, 0, 0], ["Au", "4g", 0, 0.3287, 0], ["Au", "4h", 0, 0.1661, 0.5], ["Sb", "2d", 0, 0.5, 0.5]], "relaxed_in": "r²SCAN", "starting_structure": "a calculated one from the Alexandria database"}, "ground_state": {"method": "r²SCAN", "program": "dft", "energy_above_hull_meV_per_atom": 102, "magnetic_order": "none"}, "notes_on_the_results": {"notes": ["At Sb, a coarser mesh of k-points changes the quadrupole coupling by 0.08 mm/s.", "By Löwdin's projections, Sb's valence shell holds 1.88 s and 3.46 p electrons, of which the p orbital along the axis of Vzz holds 1.14 electrons, and the two across it 1.16 each on average. These counts move charge from anions to cations, so they compare only between sites with like neighbours, and to about 0.03 electron. In our tests an imbalance of under 0.2 electron followed the gradient poorly. In a few test crystals an s electron was worth about −19 mm/s of shift, and a p electron +1.", "The remaining notes are on the crystal's structure and ground state.", "Another structure of this formula, one from Alexandria in space group P-62m, lies 19 meV per atom below the crystal."]}, "run_times": {"this_property": ["r²SCAN single point with electric field gradients, 2 runs (6 atoms): 22 s (1,617 k-points) and 55 s (3,750 k-points) on 16 vCPUs (Intel Xeon).", "r²SCAN single point (6 atoms, 810 k-points): 75 s on 4 vCPUs (Intel Xeon).", "Together these used 26 vCPU-minutes."]}}